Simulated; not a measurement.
{"formula": "Ca8Ir2Au", "space_group": "Cm", "property": "plasma frequency and Fermi velocity", "method": {"name": "r²SCAN", "program": "The DFT code and BoltzTraP2 26.3.1", "known_error": "In our tests on 28 metals, its plasma frequencies missed the measured ones by 13% in the median and were mostly too high, most of all in the magnets Fe and FeSn, at 1.7 and 2.6 times the measured."}, "notes": ["BoltzTraP2 interpolated the bands from 1412 irreducible k-points. The sums over the Fermi surface are at 300 K, without spin–orbit coupling. The plasma frequency is Drude's, unscreened. All electrons are taken to have one mean free path λ, which isn't calculated. Correlations that make electrons heavier are left out."], "values": {"plasma_frequency_eV": 2.0, "rms_fermi_velocity_1e5_m_per_s": 3.2, "resistivity_times_mean_free_path_1e-16_ohm_m2": 41.5, "lowest_plasma_frequency_eV": 1.77, "highest_plasma_frequency_eV": 2.32, "resistivity_times_mean_free_path_along_best_axis_1e-16_ohm_m2": 31.3, "resistivity_times_mean_free_path_along_worst_axis_1e-16_ohm_m2": 50.9}, "structure": {"cell": {"a": 8.825, "b": 12.912, "c": 5.914, "beta": 105.62}, "sites": [["Ca", "2a", 0, 0, 0], ["Ca", "2a", 0.2536, 0, 0.5888], ["Ca", "4b", 0.1218, 0.2684, 0.7876], ["Ca", "4b", 0.325, 0.3642, 0.3718], ["Ca", "4b", 0.424, 0.1366, 0.1936], ["Ir", "4b", 0.127, 0.1852, 0.2927], ["Au", "2a", 0.6224, 0, 0.9456]], "relaxed_in": "r²SCAN", "starting_structure": "a calculated one from the Alexandria database"}, "ground_state": {"method": "r²SCAN", "program": "dft", "energy_above_hull_meV_per_atom": 56, "magnetic_order": "none"}, "notes_on_the_results": {"notes": ["The plasma frequency is 2.32 eV at 5° from c, 1.88 along b and 1.77 at 5° from the normal to the bc plane, with a root mean square of 2.00. On their own k-mesh, these sums have 0.44 states per eV and atom at the Fermi level.", "The resistivity times λ is 31.3 × 10⁻¹⁶ Ω m² at 3° from c, 48.6 along b and 50.9 at 3° from the normal to the bc plane, with a harmonic mean of 41.5."]}, "run_times": {"this_property": ["r²SCAN single point with band energies, 7 runs (11 atoms, 150 k-points): from 20 s (bands at 75 k-points) to 88 s (bands at 1,412 k-points) on 16 vCPUs, summing to 5.2 min.", "BoltzTraP2, band interpolation and Boltzmann transport, 4 runs (11 atoms, 5 bands): from 2 s (75 irreducible k-points) to 9 s (1,412 irreducible k-points) on 4 vCPUs (AMD EPYC), summing to 16 s.", "Together these used 83 vCPU-minutes."]}}